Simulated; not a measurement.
{"formula": "Mg2SeS", "space_group": "P3m1", "property": "point defect", "of": {"defect": "interstitial S"}, "method": {"name": "r²SCAN supercell at one k-point, searched from several starting structures in PBEsol, corrected for its size, and set against HSE06's band edges", "program": "VASP 6.6.1, with our DFT code for the band edges and the permittivity, and pydefect 0.10.1 for the correction"}, "notes": ["Charges from +4 to −2 were calculated, in a supercell of 48 atoms whose images lie 10.6 Å apart. There, at one mean-value k-point, away from Γ, VASP relaxed 23 defect structures with PBEsol, and then, with r²SCAN, the best at each charge that the defect held. A relaxation stops, often at its first step in the second functional, once it is predicted to gain under 4 meV more in the first or 8 meV in the second, and that gain is counted. One that runs out of steps may have up to 50 meV left. The size correction (after Kumagai and Oba) uses a static permittivity of 6.4 to 7.0 by axis.", "Each charge's spin was chosen at a k-point that splits degenerate levels, and in PBEsol unless another came close there, so a higher one may be the true one. Only its likeliest places were calculated, so a lower one may have been missed. Only the nearest neighbours are listed, so longer bonds may be left out.", "The remaining notes are on the crystal's structure and ground state.", "The gap in r²SCAN is typically 20 to 30% too narrow, by our tests."], "caution": "Some of these results are doubtful; see the notes after them.", "values": {"stable_charges": null, "transition_levels": null, "formation_energy_with_fermi_level_at_valence_band_top_eV": null, "formation_energy_with_fermi_level_in_mid_gap_eV": null}, "structure": {"cell": {"a": 4.123, "c": 6.64}, "sites": [["Mg", "1a", 0, 0, 0], ["Mg", "1b", "1/3", "2/3", 0.4769], ["Se", "1a", 0, 0, 0.6111], ["S", "1b", "1/3", "2/3", 0.1073]], "relaxed_in": "r²SCAN", "starting_structure": "a calculated one from the Open Quantum Materials Database"}, "ground_state": {"method": "r²SCAN", "program": "our DFT code", "energy_above_hull_meV_per_atom": 21, "magnetic_order": "none"}, "notes_on_the_results": {"notes": ["The band edges are HSE06's, by our DFT code, 3.9 eV apart. Aligned by the mean electrostatic potential, HSE06's valence-band top lies 0.37 eV below r²SCAN's, and its conduction-band bottom 0.04 eV below r²SCAN's, whose gap is 3.52 eV with the supercell's settings. Unless it is said below, a deep level stays put while those edges move, so its depth changes by that edge's shift.", "The defect's levels aren't settled, since at a charge of +4 and +3 the whole cell rearranged. Started from the same rearrangement, the perfect supercell gains nothing that matters in PBEsol, so the rearrangement is the defect's own, and reaches too far for this cell.", "The study goes on without counting those runs of the defect, so none of the numbers below is settled. As the Fermi level rises through the gap, the defect's charge goes from +2 to +1, then 0, then −2. (+2/+1) lies 0.53 eV above the valence-band top and 3.32 eV below the conduction-band bottom. (+1/0) lies 0.72 eV above the valence-band top and 3.14 eV below the conduction-band bottom. (0/−2) lies 2.47 eV above the valence-band top and 1.38 eV below the conduction-band bottom. It takes more than one electron at once (negative U), and there the charge −1 lies 0.49 eV higher.", "At a charge of −2, it has 6 Mg at 2.56 to 2.58 Å and 3 S at 3.03 Å. At a charge of 0, it has 1 S at 2.14 Å and 1 Mg at 2.39 Å, and one S atom has moved 0.9 Å away from it. At a charge of +1, with one unpaired electron and 83% of the atoms' spin on two S and one Se, it has 1 S at 2.04 Å and 1 Mg at 2.49 Å, and one S atom has moved 1.0 Å away from it. At a charge of +2, it has 1 S at 2.05 Å and 1 Se at 2.30 Å, and one Mg atom has moved 1.4 Å away from it.", "Formation energy, not settled: 1.83 eV with the Fermi level in mid-gap (0.58 eV at the valence-band top and −0.93 eV at the conduction-band bottom), under the conditions of growth that favour the defect most, with a chemical potential, counted from the element at 0 K, of −0.44 eV for S, in equilibrium with solid MgS from the Materials Project, solid MgSe from the Materials Project and solid MgSe₂ from the Materials Project. Under the conditions that favour it least, it costs 2.91 eV more. Where the energy is below zero, the defect would form until it had moved the Fermi level. These energies put the crystal 21 meV per atom above its competing phases of other formulas, which is within the functional's error, so it is taken as level with them, which narrows the chemical potentials' range or fixes them.", "At a charge of −2 the defect can capture a hole from the valence-band top, which frees 1.98 eV. Its luminescence isn't settled, since its levels aren't, so these numbers are only for information. The atoms then rearrange, by 32.7 amu^½ Å in mass-weighted distance, and give 0.66 eV to phonons, so the emission peaks at 1.32 eV. Of that relaxation, 0.15 eV is the correction for the cell's size, mostly for the ions' polarisation beyond it. The motion and its forces are only those within the cell. An atom moves by 1.5 Å or more, so that distance is too long if a like site lies nearer. By the forces that set off that motion, the phonons' mean energy is 23 meV, and so the Huang–Rhys factor is 29. That makes the band 0.29 eV wide at half its height in the cold, and 0.45 eV at 300 K. The two states' parabolas cross 0.66 eV up, which is the classical barrier to capture without light. Any error in HSE06's gap passes into these energies. This capture is at the level (−1/−2), 1.98 eV above the valence-band top and 1.87 eV below the conduction-band bottom. That isn't among the levels above, since the state at a charge of −1 misses being stable by 0.49 eV where it comes nearest. In that state, with one unpaired electron and 82% of the atoms' spin on two S, it has 4 Mg at 2.38 to 2.85 Å and 1 S at 2.73 Å, and one S atom has moved 1.2 Å away from it.", "At a charge of +4 and +3 at least one starting structure didn't settle, or rearranged the whole cell, and is left out.", "These further numbers aren't settled. States at a charge of +4 and +3 aren't counted, since the whole cell rearranged. If they are counted, then by r²SCAN's own states, at +4, +3, +2, +1, 0, −1 and −2, the uncounted state at a charge of +4 misses being stable by 1.27 eV, and the uncounted state at a charge of +3 misses being stable by 0.66 eV."], "on_the_method": {"known_error": "This sort of defect wasn't checked systematically, but donors' levels deeper than 0.1 eV were 0.4 eV from measured ones on average, and anion vacancies' 0.6 eV; formation energies were 0.5 eV off for Schottky and Frenkel pairs, nearly all in halides, and a like calculation of neutral oxygen vacancies was 0.8 eV off."}}, "run_times": {"this_property": ["Our DFT code, r²SCAN single point (4 atoms, 144 k-points): 3 s on 4 vCPUs (AMD EPYC).", "Our DFT code, HSE06 single point with band energies (4 atoms, 75 k-points, bands at 1 k-point): 10 s on 16 vCPUs (AMD EPYC).", "Our DFT code, r²SCAN single point with band energies (4 atoms, 240 k-points, bands at 4 k-points): 6 s on 4 vCPUs (AMD EPYC).", "Our DFT code, r²SCAN DFPT Γ-point phonons, permittivity and Born charges with their ground state (4 atoms, 144 k-points, further k-points of its own for the field's response): 18 s on 4 vCPUs (AMD EPYC).", "pydefect, finite-size charge corrections, 28 runs: 2 to 3 s each on 4 vCPUs (AMD EPYC), summing to 59 s.", "Its runs, timed or not, include those on the perfect crystal, and any on an element, but not those behind its hull of competing phases."]}}